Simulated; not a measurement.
{"fragment": "N2", "formula": "N2", "face": "MnP-type RhSi(011)", "about": "Part of a network of reactions for the thermal atomic layer deposition of RhSi on itself. The slab was cut from the crystal at rev-vdW-DF2's lattice (a = 5.570, b = 3.107, c = 6.393 Å), and is 7.0 Å thick, with its lowest 50% of atoms held and Si outermost. In rev-vdW-DF2 it had the lowest surface energy of 38 endings of 9 low-index faces that aren't polar, each in its smallest cell, at chemical potentials midway between those of the film's equilibria with its two neighbouring solids. In rev-vdW-DF2's tests of this slab with Cl, CO and an adatom, a finer k-mesh than the energies' moved an energy of adsorption by up to 0.02 eV (1.2%), and more held layers by 0.05 eV (3.8%), where the percentages are of those energies' mean size. The film is taken to be this form of the crystal, though it may grow in another, or be amorphous.", "method": "Plane-wave PAW DFT. rev-vdW-DF2 made the structures and vibrations, from starts that learned potentials proposed, and r²SCAN+rVV10, optB88-vdW and RPBE are single points on those structures. optB88-vdW is close kin to rev-vdW-DF2, so their agreement shows little, and RPBE has no dispersion, so it binds large fragments too weakly. A star marks what is adsorbed. Each fragment is alone in its cell on a clean face, where a film that grows is crowded and rough. Energies are electronic, with no zero-point energy unless they say so. The slab is Rh48Si48, with its lowest 48 atoms held, in a cell of 1.58 nm² by 25 Å, with a dipole correction. Its k-mesh is 2×2 shifted for structures and 2×2 shifted for energies, which are extrapolated from a Gaussian smearing of 0.2 eV. Each energy had a search for lower electronic states. rev-vdW-DF2's also tested for a magnet, and the other methods have spin only where it found one. Free molecules and solids were relaxed in rev-vdW-DF2 too, in cells and meshes of their own, and each method has one cutoff for them and the slab. Atoms count as bonded within 1.22 times the sum of their covalent radii plus 0.1 Å, and hollows of different stacking aren't told apart. Wavenumbers are with the slab held still, so by the reduced mass the stretch of a bond to one of its atoms is too low, by up to about half where that atom is much the lighter.", "search": "The learned potential PET-MAD relaxed 40 starts, which were made by docking it at random sites. It then tried 16 changes to the lowest. Another learned potential relaxed 48 more starts. DFT relaxed 5 of the proposed structures.", "known_errors": ["Against 9 binding energies of H, O and small molecules on Ru, Rh and Ir, derived from measurements, the mean absolute error was 0.33 eV (29% of the mean size) in rev-vdW-DF2, 0.49 (43%) in r²SCAN+rVV10, 0.33 (29%) in optB88-vdW and 0.29 (25%) in RPBE. In rev-vdW-DF2, all of them were too strong. RPBE's error is mostly that of NH₃ and two alkanes, which it binds too weakly or not at all. In rev-vdW-DF2, 7 differences between them of over 0.2 eV (0.61 on average) were 25% off, and 100% had the right sign. So rev-vdW-DF2 missed our pass mark (0.2 eV and 25%, with differences under 50% off and 85% right in sign). Trends between faces are barely tested. No measured case had a halogen, a precursor or a large ligand, or was on Mo or a compound.", "A random 75 early fragments were searched again, about three times as hard and from another seed. In rev-vdW-DF2 that found a state over 0.1 eV lower (3% of a mean formation energy) in 6 of them, by at most 0.8 eV. The larger ones among them had had about 50 to 65 starts on PET-MAD, where later ones have 112."], "adsorption_energy_eV": {"reaction": "N2(g) → N2*", "rev-vdW-DF2": -0.11, "r²SCAN+rVV10": -0.13, "optB88-vdW": -0.15, "RPBE": 0.05, "range": "0.20 eV, 182% of their mean size (0.04 eV without RPBE)", "signs": "differ, but only by RPBE's"}, "formation_energy_eV": {"reaction": "2 NH3(g) → N2* + 3 H2(g)", "rev-vdW-DF2": 1.58, "r²SCAN+rVV10": 1.86, "optB88-vdW": 1.4, "RPBE": 1.66, "range": "0.46 eV, 28% of their mean size (0.46 eV without RPBE)", "signs": "agree"}, "desorption": {"about": "Whole, by detailed balance with an ideal gas, assuming that every collision sticks with no barrier, on 15 sites a nm². It may react sooner. The adsorbate's atoms vibrate harmonically on a rigid slab, with imaginary modes and those under 50 cm⁻¹ raised to that, which understates the entropy of what is loosely bound.", "°C": [200, 300, 400], "rev-vdW-DF2_zero_point_change_on_adsorbing_eV": 0.02, "free_energy_of_adsorption_at_10_Pa_eV": {"rev-vdW-DF2": [0.76, 0.92, 1.09], "r²SCAN+rVV10": [0.74, 0.91, 1.07], "optB88-vdW": [0.72, 0.88, 1.05]}, "log10_rate_constant_per_s": {"rev-vdW-DF2": [12.2, 12.3, 12.3], "r²SCAN+rVV10": [12.0, 12.1, 12.1], "optB88-vdW": [11.8, 11.9, 12.0], "range": [0.4, 0.4, 0.3]}, "unbound_at_this_structure_or_too_weakly_bound_for_a_rate_in": ["RPBE"]}, "in_rev-vdW-DF2": {"bonded": "no bond to the slab", "bonds_to_the_slab_Å": "none, and the nearest contact is 3.60 Å", "own_bonds_Å": {"N1–N2": 1.1}, "bader_charge_e": -0.03, "bader_charges_e": {"N1": -0.01, "N2": -0.02}, "work_function_eV": {"clean": 4.84, "with_it": 4.82}, "largest_move_of_a_slab_atom_Å": 0.0, "wavenumbers_cm-1": "12 23 28 48 67 2345", "structure_Å": "N1 0.00 0.00 3.05; N2 -0.97 0.51 3.00"}, "run_times": ["a search for a fragment's poses with the learned potential PET-MAD (98 atoms): 182 s on 16 vCPUs (AMD EPYC).", "relaxations with a learned potential, and not DFT (98 atoms): 7 s on one shared H100.", "rev-vdW-DF2 relaxation of a slab, 6 runs (96 to 98 atoms): 34 to 254 s each on 16 vCPUs (AMD EPYC, Intel Xeon).", "rev-vdW-DF2 single point on a slab, with a search for lower electronic states, 3 runs (96 to 98 atoms): 30 to 753 s each on 16 vCPUs (AMD EPYC, Intel Xeon).", "r²SCAN+rVV10 single point on a slab, with a search for lower electronic states, 2 runs (96 to 98 atoms): 138 to 333 s each on 16 vCPUs (AMD EPYC, Intel Xeon).", "optB88-vdW single point on a slab, with a search for lower electronic states, 2 runs (96 to 98 atoms): 26 to 52 s each on 16 vCPUs (AMD EPYC).", "RPBE single point on a slab, with a search for lower electronic states, 2 runs (96 to 98 atoms): 19 to 83 s each on 16 vCPUs (AMD EPYC, Intel Xeon).", "rev-vdW-DF2 force constants of an adsorbate by finite differences in the DFT code (98 atoms): 366 s on 16 vCPUs (AMD EPYC)."]}